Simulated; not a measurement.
{"formula": "LiTaSe3", "space_group": "C2", "property": "orbital make-up of the electronic states", "method": {"name": "r²SCAN, with Löwdin's projections of the states", "program": "our DFT code", "known_error": "In our tests on 61 crystals, our DFT code and VASP agreed within 0.05 eV on a centre and 1 point on a share nine times in ten, but another choice of orbitals often changes a share by 10 to 60% of itself, and typically moves a centre by 0.1 eV, or by 0.3 for an early metal's d and 0.7 for a metal's p."}, "notes": ["Our DFT code projects the states on free atoms' orbitals, made orthogonal by Löwdin's method, and our own script averages over energy, so counts and shares are approximate.", "A shell's centre is the mean energy of the middle 80% of its filled states, over all its element's atoms, and its marks are the means around their 10% and 90% points. Its count includes its share of the bonds, so a formally empty shell has one too.", "Energies are from the valence-band top, and states are counted down to −17 eV. A shell may have gaps between its marks, so its centre is a mean and needn't be a level. Weight in a distant band can pull a mark far out, and the centre too.", "The shares of the highest filled and the lowest empty state are means over any states that are degenerate with them. Those within 0.3 eV can differ, since a flatter band nearby can outweigh that state.", "The rest of the states lies in shells that aren't named, such as most elements' outer s, or in no orbital, as between the atoms. Most metals' empty p shells aren't projected on, so their neighbours' counts and shares take in part of that weight.", "These states are calculated without spin–orbit coupling, which would split Se 4p and Ta 5d."], "structure": {"cell": {"a": 16.657, "b": 3.599, "c": 8.131, "beta": 105.45}, "sites": [["Li", "2a", 0, 0, 0], ["Li", "2b", 0, 0.0035, 0.5], ["Ta", "4c", 0.1495, 0.4739, 0.819], ["Se", "4c", -0.0001, 0.4974, 0.2486], ["Se", "4c", 0.1741, 0.9999, 0.6165], ["Se", "4c", 0.1719, 0.007, 0.0627]], "relaxed_in": "r²SCAN", "starting_structure": "a calculated one from the Alexandria database"}, "values": {"filled_shells": {"Ta 5d": {"electrons_per_atom": 3.6, "centre_eV": null, "lower_mark_eV": null, "upper_mark_eV": -1.2}, "Se 4p": {"electrons_per_atom": 4.6, "centre_eV": -2.3, "lower_mark_eV": -4.2, "upper_mark_eV": -0.6}}, "shares_within_0.3_eV_of_the_valence_band_top_percent": {"Se 4p": 90, "Ta 5d": 8, "the rest": 3}, "shares_within_0.3_eV_of_the_conduction_band_bottom_percent": {"Ta 5d": 63, "Se 4p": 31, "the rest": 6}, "shares_of_the_highest_filled_state_percent": {"Se 4p": 93, "Ta 5d": 5, "the rest": 2}, "shares_of_the_lowest_empty_state_percent": {"Ta 5d": 68, "Se 4p": 25, "the rest": 7}}, "ground_state": {"method": "r²SCAN", "program": "our DFT code", "energy_above_hull_meV_per_atom": 0, "magnetic_order": "none"}, "notes_on_the_results": {"notes": ["Part of Ta 5d lies far down, among the s bands, which pull its lower mark down to −8.7 eV, and can pull its centre too, which comes out at −3.05 eV, so neither is given as a value.", "The remaining notes are on the crystal's structure and ground state.", "At its size, the gap in r²SCAN is typically 20 to 40% too narrow, by our tests, and can be under half the real one."]}, "run_times": {"this_property": ["Our DFT code, r²SCAN single point with density of states (10 atoms, 256 k-points, 1,792-point k-mesh for the density of states): 2.6 min on 16 vCPUs (Intel Xeon)."]}}